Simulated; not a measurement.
{"material": "Al on ZnO(10-10)", "family": "contacts to zinc oxide and gallium oxide", "design": {"semiconductor": "ZnO", "face": "(10-10)", "contact": "Al"}, "name": "Al on ZnO(10-10)", "semiconductor": "ZnO", "semiconductor_face": "(10-10)", "contact": "Al", "contact_structure": "fcc", "contact_space_group": "Fm-3m", "spin": "none, so any magnetic order is left out", "terminating_element": null, "segregated_element": null, "method": "Periodic cells of alternating semiconductor and contact, each with two interfaces and its own orientation of the contact, which takes the strain. The learned potential PET-MAD chose each cell's endings and arrangement. Our DFT code then relaxed all but the semiconductor's middle in r²SCAN (PAW, 480 eV). A barrier joins r²SCAN's Fermi level to the bulk's HSE06 band edges through the electrostatic potential in that middle, with spin–orbit coupling in the valence edge. It and the interface energy are means of the cell's two interfaces. The interface energy is against the bulk semiconductor and the strained contact, whose strain energy is the learned potential's, at the chemical potentials given, which are in the middle of any range that is left free, and against the pure element for any added atoms. That with no reservoir has each cell at the potentials that favour it least, of those that the two crystals allow. A relaxation has settled once its forces are under 0.12 eV/Å and the next step promises under 0.03 eV, or once they are under 0.35 eV/Å and two steps have gained under 0.03 eV.", "check_against_measurements": {"summary": "This method failed its comparison with measurements on such contacts. Against published electron barriers of 28 contacts on ZnO and β-Ga₂O₃, it was 0.57 eV off (root mean square), and 0.28 eV too low on average. The difference between two contacts was 0.75 eV off, which is worse than the 0.25 eV of predicting none, as it makes barriers vary with the metal far more than measured ones do. Compounds and interface energies are unchecked. That comparison came before the search was made to favour stoichiometric faces, and a rerun of most of its cases was still worse than predicting none. The calculated gaps of ZnO and β-Ga₂O₃ are only 2.50 and 4.19 eV, against a measured 3.35 (as quoted in Allen's thesis, University of Canterbury, 2008) and 4.88 (as quoted by Mock et al., Physical Review B 96, 245205, 2017), so hole barriers are probably too low. So these values are this method's, and aren't known to be a real contact's.", "properties": {}}, "notes": ["every interface is clean and at 0 K; the search lets the outer 3 to 4 Å of each crystal mix, which for a reactive metal can take up most or all of the contact, as that may be only 11 Å thick", "the search is short and can miss the lowest arrangement, and the barriers have no image lowering or band bending", "the k-mesh is shifted to leave out the zone's centre, so states at a band's very edge aren't sampled; a negative barrier means that the Fermi level lies in the band, and its size is rough", "VASP supplied the band edges' small steps from the k-mesh to the true extrema, and the spin–orbit shift", "in choosing the cells, any more or less O than a stoichiometric face has was priced at whichever end of the semiconductor's range of chemical potentials favours it least"], "caution": "Some of these results are doubtful; see the notes after them.", "electron_barrier_eV": -0.67, "hole_barrier_eV": 3.17, "hse06_band_gap_eV": 2.5, "interface_energy_J_per_m2": -4.56, "interface_energy_with_no_reservoir_J_per_m2": -2.24, "values_are": "means over the cells", "cells_without_a_result": 0, "barrier_standard_error_eV": 0.27, "barrier_standard_error_is": "from the 0.27 eV by which such a contact's cells usually scatter", "chemical_potentials_against_the_elements_eV": {"Zn": -1.64, "O": -1.64, "Al": 0.0}, "cells": [{"contact_face": "(110)", "contact_strains_percent": [6.9, -6.3], "area_angstrom2": 33.8, "formula": "Al27O33Zn27", "electron_barrier_eV": -0.67, "hole_barrier_eV": 3.17, "interface_energy_J_per_m2": -4.56, "rough_electron_barriers_at_the_semiconductors_upper_and_lower_faces_from_the_field_in_its_middle_eV": [-0.55, -0.79], "k_mesh": [6, 4, 1], "largest_force_eV_per_angstrom": 0.119, "relaxation_settled": true, "thickest_mixed_layer_angstrom": 2.4, "contact_atoms": 27, "contact_atoms_over_3.6_angstrom_from_the_semiconductors": 13, "structure_from_the_learned_potential": {"lattice_angstrom": [[0.0, 5.226, 0.0], [-6.478, 0.0, 0.0], [-2.805, -1.092, 34.429]], "species": ["Al", "Al", "Al", "Al", "Al", "Al", "Al", "O", "O", "O", "O", "Al", "Al", "O", "O", "Zn", "Zn", "O", "O", "Zn", "Zn", "Zn", "O", "Zn", "O", "Zn", "O", "Zn", "O", "Zn", "O", "Zn", "O", "Zn", "O", "Zn", "O", "Zn", "O", "Zn", "O", "Zn", "O", "Zn", "O", "Zn", "O", "Zn", "O", "Zn", "O", "Zn", "O", "Zn", "Zn", "O", "O", "Zn", "Zn", "O", "O", "Zn", "O", "Zn", "O", "Al", "Al", "O", "O", "O", "Al", "Zn", "Al", "Al", "Al", "Al", "Al", "Al", "Al", "Al", "Al", "Al", "Al", "Al", "Al", "Al", "Al"], "cartesian_positions_angstrom": [[-1.502, 0.208, -13.68], [-3.606, 3.655, -13.625], [-5.914, 2.025, -13.63], [-3.662, 1.101, -12.491], [-5.812, 4.586, -12.429], [-1.532, 2.858, -11.998], [-4.848, 0.671, -10.118], [-1.618, 2.947, -10.076], [-4.866, 2.462, -9.69], [-3.49, 5.057, -9.342], [-6.242, 5.124, -9.321], [-6.463, 3.354, -9.359], [-3.25, 3.299, -9.34], [-0.045, 3.142, -7.562], [-3.193, 3.117, -7.55], [-3.246, 5.209, -7.364], [-6.476, 0.0, -7.35], [-1.627, 0.58, -6.529], [-4.855, 0.615, -6.512], [-4.865, 2.59, -6.568], [-1.614, 2.556, -6.518], [-4.858, -0.012, -4.605], [-4.858, 3.238, -4.734], [-1.62, -0.017, -4.601], [-1.618, 3.235, -4.71], [0.0, 2.62, -3.74], [0.0, 0.64, -3.74], [-3.239, 2.62, -3.74], [-3.239, 0.64, -3.74], [-3.239, 0.008, -1.87], [-3.239, 3.253, -1.87], [0.0, 0.008, -1.87], [0.0, 3.253, -1.87], [-4.858, 2.62, -0.935], [-4.858, 0.64, -0.935], [-1.619, 2.62, -0.935], [-1.619, 0.64, -0.935], [-1.619, 0.008, 0.935], [-1.619, 3.253, 0.935], [-4.858, 0.008, 0.935], [-4.858, 3.253, 0.935], [-3.239, 2.62, 1.87], [-3.239, 0.64, 1.87], [0.0, 2.62, 1.87], [0.0, 0.64, 1.87], [0.0, 0.008, 3.74], [0.0, 3.253, 3.74], [-3.239, 0.008, 3.74], [-3.239, 3.253, 3.74], [-1.619, 2.604, 4.627], [-1.619, 0.628, 4.701], [-4.858, 2.609, 4.621], [-4.859, 0.635, 4.686], [-4.865, 5.2, 6.504], [-1.616, 5.196, 6.536], [-4.859, 3.222, 6.54], [-1.616, 3.218, 6.553], [-3.239, 2.553, 7.356], [-6.474, 2.547, 7.362], [-3.237, 0.588, 7.479], [-0.003, 0.584, 7.493], [-3.612, 0.194, 9.361], [-3.262, 3.199, 9.352], [-6.123, 0.229, 9.404], [-6.441, 3.158, 9.371], [-4.845, 2.542, 10.08], [-1.606, 3.394, 10.142], [-1.566, 5.198, 10.272], [-1.674, 2.482, 11.64], [-4.82, 2.943, 11.754], [-1.9, 0.693, 11.947], [-4.115, 4.761, 12.529], [-4.506, 1.99, 13.246], [-1.97, 3.348, 13.317], [-6.447, 0.032, 13.695], [-2.275, 0.987, 14.9], [-0.002, 2.602, 15.006], [-4.253, 4.279, 15.098], [-4.331, 1.718, 16.454], [-2.136, 3.447, 16.453], [-6.515, 0.018, 16.389], [-4.332, 4.35, 17.894], [-2.158, 0.863, 17.876], [-6.472, 2.608, 17.886], [-4.32, 1.743, 19.269], [-2.137, 3.475, 19.271], [-6.495, 0.012, 19.26]]}, "structure_relaxed_in_r2scan": {"lattice_angstrom": [[0.0, 5.226, 0.0], [-6.478, 0.0, 0.0], [-2.825, -1.091, 34.537]], "species": ["Al", "Al", "Al", "Al", "Al", "Al", "Al", "O", "O", "O", "O", "Al", "Al", "O", "O", "Zn", "Zn", "O", "O", "Zn", "Zn", "Zn", "O", "Zn", "O", "Zn", "O", "Zn", "O", "Zn", "O", "Zn", "O", "Zn", "O", "Zn", "O", "Zn", "O", "Zn", "O", "Zn", "O", "Zn", "O", "Zn", "O", "Zn", "O", "Zn", "O", "Zn", "O", "Zn", "Zn", "O", "O", "Zn", "Zn", "O", "O", "Zn", "O", "Zn", "O", "Al", "Al", "O", "O", "O", "Al", "Zn", "Al", "Al", "Al", "Al", "Al", "Al", "Al", "Al", "Al", "Al", "Al", "Al", "Al", "Al", "Al"], "cartesian_positions_angstrom": [[-1.494, 0.193, -13.717], [-3.609, 3.639, -13.648], [-5.891, 1.968, -13.715], [-3.68, 1.074, -12.503], [-5.824, 4.486, -12.394], [-1.529, 2.824, -11.961], [-4.841, 0.68, -10.139], [-1.633, 2.924, -10.057], [-4.858, 2.458, -9.674], [-3.498, 5.057, -9.348], [-6.238, 5.148, -9.34], [-6.457, 3.374, -9.39], [-3.257, 3.302, -9.322], [-0.045, 3.168, -7.588], [-3.196, 3.135, -7.541], [-3.246, 5.239, -7.387], [-6.478, 0.032, -7.384], [-1.626, 0.596, -6.535], [-4.857, 0.627, -6.514], [-4.875, 2.603, -6.577], [-1.603, 2.575, -6.526], [-4.858, -0.01, -4.617], [-4.86, 3.239, -4.732], [-1.62, -0.012, -4.616], [-1.618, 3.238, -4.705], [0.0, 2.62, -3.74], [0.0, 0.64, -3.74], [-3.239, 2.62, -3.74], [-3.239, 0.64, -3.74], [-3.239, 0.008, -1.87], [-3.239, 3.253, -1.87], [0.0, 0.008, -1.87], [0.0, 3.253, -1.87], [-4.858, 2.62, -0.935], [-4.858, 0.64, -0.935], [-1.619, 2.62, -0.935], [-1.619, 0.64, -0.935], [-1.619, 0.008, 0.935], [-1.619, 3.253, 0.935], [-4.858, 0.008, 0.935], [-4.858, 3.253, 0.935], [-3.239, 2.62, 1.87], [-3.239, 0.64, 1.87], [0.0, 2.62, 1.87], [0.0, 0.64, 1.87], [0.0, 0.008, 3.74], [0.0, 3.253, 3.74], [-3.239, 0.008, 3.74], [-3.239, 3.253, 3.74], [-1.62, 2.604, 4.628], [-1.622, 0.628, 4.708], [-4.858, 2.609, 4.625], [-4.857, 0.634, 4.693], [-4.851, 5.205, 6.525], [-1.632, 5.204, 6.556], [-4.852, 3.226, 6.545], [-1.623, 3.225, 6.553], [-3.236, 2.538, 7.361], [-6.478, 2.552, 7.349], [-3.238, 0.582, 7.546], [-0.006, 0.593, 7.484], [-3.609, 0.18, 9.455], [-3.277, 3.194, 9.351], [-6.149, 0.254, 9.396], [-6.431, 3.182, 9.351], [-4.862, 2.536, 10.07], [-1.605, 3.412, 10.12], [-1.536, 5.205, 10.226], [-1.654, 2.458, 11.579], [-4.828, 2.918, 11.732], [-1.883, 0.686, 11.934], [-4.1, 4.789, 12.448], [-4.521, 2.025, 13.24], [-1.929, 3.311, 13.242], [-6.438, 0.025, 13.681], [-2.275, 1.085, 14.863], [0.011, 2.641, 15.028], [-4.212, 4.244, 15.046], [-4.353, 1.688, 16.497], [-2.129, 3.419, 16.534], [-6.52, 0.016, 16.39], [-4.332, 4.339, 17.923], [-2.168, 0.849, 17.922], [-6.467, 2.592, 17.971], [-4.344, 1.716, 19.342], [-2.144, 3.449, 19.341], [-6.512, -0.013, 19.299]]}}], "notes_on_the_results": {"notes": ["in cell 1 one or more of the contact's atoms have at least four O neighbours, as in their oxide, which the mixed layer's thickness can miss; the barrier is that of this reacted interface", "in cell 1 the two interfaces together hold much more O than the semiconductor's formula gives, as the search could add and remove atoms; a real contact with less O to draw on could have another barrier", "at electron barriers under 0.37 eV the Fermi level is inside r²SCAN's own conduction band, whose electrons may hold the barrier up", "in its cell the two crystals have mixed, so the interface isn't abrupt: the barrier there is that of the mixed layer found, and not of the contact's own crystal and face, and the interface energy includes the heat of that reaction, as far as this thin cell and short search let it go", "the search could add or remove atoms at the chemical potentials given, as if from a reservoir, and the interface energy includes what that gained; had the two crystals been their only source, with pure elements left over, the same cells would give −2.24 J/m², or less if those elements reacted in turn"]}, "run_times": ["structure search with the learned potential PET-MAD, 4 runs (87 to 179 atoms): 481 to 974 s each on 16 vCPUs (AMD EPYC, Intel Xeon).", "r²SCAN relaxation in our DFT code (87 atoms): 54 s on 16 vCPUs (AMD EPYC).", "r²SCAN single point in our DFT code (87 atoms): 225 s on 16 vCPUs (Intel Xeon)."]}